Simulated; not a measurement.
{"formula": "Tl2MnFeCl6", "space_group": "C2/m", "property": "relaxed structure and formation energy", "method": {"name": "r²SCAN+U+rVV10 (U = 1.7 eV on Mn and 2.5 eV on Fe)", "program": "our DFT code", "known_error": "On oxides and halides with a U in our tests, it missed measured formation enthalpies by 0.03 eV per atom and volumes by 2% on average. Its competing phases and elements may have used any of our builds. Put on one zero, their energies agreed within 0.13 meV per atom in nine of ten, but about one magnetic run in fifty ended in another state."}, "notes": ["A learned potential took the relaxation's first steps, and DFT finished it. No distortion of lower symmetry was looked for, except any that an order of spins or orbitals brings, so the crystal may be unstable against one.", "The values with spin–orbit coupling rest on a further run, with no atom moved and the spins started along c. All the others leave it out. In our tests on six compounds, our DFT code and VASP differed by 0.01 eV per atom on average in the coupling's effect on the formation energy.", "The hull is built from a list of measured and predicted phases of these elements, in the same method. Most of those were relaxed by a learned potential and then loosely by DFT, which in a few left the potential's cell as it was.", "The energies of the metals with a U, and of O₂, F₂ and Cl₂, each have a shift that is fitted to measured formation enthalpies.", "A label such as Cl1 counts that element's sites, in the structure's order.", "The formation energy is relative to hcp Tl, Mn's fitted energy, Fe's fitted energy and Cl₂'s fitted energy.", "Our list of phases has no other structure of this formula, so none was compared.", "In our tests on five chlorides and bromides, the gap in r²SCAN with a U was up to 1.5 eV too narrow.", "r²SCAN+U+rVV10 can choose the wrong magnetic order, or give one to a crystal that really has none.", "With a U, an order of the d orbitals can distort a crystal far more than it really does."], "caution": "Some of these results are doubtful; see the notes after them.", "structure": {"cell": {"a": 9.741, "b": 10.1, "c": 6.909, "beta": 134.64}, "sites": [["Tl", "4g", 0, 0.2482, 0], ["Mn", "2c", 0, 0, 0.5], ["Fe", "2d", 0, 0.5, 0.5], ["Cl", "4h", 0, 0.2502, 0.5], ["Cl", "4i", 0.2111, 0, 0.0009], ["Cl", "4i", 0.2945, 0, 0.5789]], "relaxed_in": "r²SCAN+U+rVV10 (U = 1.7 eV on Mn and 2.5 eV on Fe)", "before_relaxation": {"source": "a calculated one from the Alexandria database", "space_group": "R-3", "cell": {"a": 7.104, "c": 17.236}, "sites": [["Tl", "6c", 0, 0, 0.2502], ["Mn", "3a", 0, 0, 0], ["Fe", "3b", 0, 0, 0.5], ["Cl", "18f", 0.0037, 0.4639, 0.2491]]}}, "values": {"formation_energy_eV_per_atom": -1.339, "energy_above_hull_meV_per_atom": 16, "band_gap_eV": 2.71, "gap_is_direct": false, "least_direct_gap_eV": 2.74, "density_g_per_cm3": 5.03, "volume_Å3_per_atom": 24.18, "magnetic_order": "ferrimagnetic", "kind_of_order_is_decided_in_this_method": true, "net_moment_μB_per_formula_unit": 1.0, "formation_energy_with_spin_orbit_eV_per_atom": -1.3, "band_gap_with_spin_orbit_eV": 2.7, "dimensions_of_bonding": 3, "is_polar": false, "nearest_neighbours_Å": {"Fe–Cl": 2.42, "Mn–Cl": 2.49, "Tl–Cl": 3.24}, "neighbours": {"Tl": "12 Cl at 3.24 to 3.80 Å [TlCl₁₂ cuboctahedron]", "Mn": "6 Cl (2 at 2.49, 2 at 2.52 and 2 at 2.53 Å) [MnCl₆ octahedron]", "Fe": "6 Cl (2 at 2.42, 2 at 2.48 and 2 at 2.52 Å) [FeCl₆ octahedron]", "Cl1": "1 Fe at 2.52 Å, 1 Mn at 2.53 Å (Fe–Cl–Mn 180°) and 4 Tl (2 at 3.45 and 2 at 3.47 Å)", "Cl2": "1 Fe at 2.48 Å, 1 Mn at 2.49 Å (Fe–Cl–Mn 162°) and 4 Tl (2 at 3.24 and 2 at 3.80 Å)", "Cl3": "1 Fe at 2.42 Å, 1 Mn at 2.52 Å (Fe–Cl–Mn 162°) and 4 Tl (2 at 3.28 and 2 at 3.79 Å)"}, "lowest_mixture_of_other_formulas": [{"formula": "TlFeCl3", "space_group": "Pnma", "share_of_atoms": 0.5, "formation_energy_eV_per_atom": -1.23, "structure_is_by_analogy": true}, {"formula": "TlMnCl3", "space_group": "Pnma", "share_of_atoms": 0.5, "formation_energy_eV_per_atom": -1.48, "structure_is_from": "the Materials Project"}], "energy_above_that_mixture_meV_per_atom": 16}, "notes_on_the_results": {"notes": ["The crystal's relaxation began in space group R-3 with 10 atoms in the primitive cell, and didn't keep that symmetry.", "Through its 12 Cl, Tl shares faces with 6 Tl, 4 Mn and 4 Fe, and corners with 12 Tl. Through its 6 Cl, Mn shares faces with 8 Tl, and corners with 6 Fe. Through its 6 Cl, Fe shares faces with 8 Tl, and corners with 6 Mn.", "Occupations of the d shells' natural orbitals, out of 1 for each spin, with U = 2.5 eV on Fe and 1.7 eV on Mn: Mn, majority 1.00 × 3, 0.99 × 2 and minority 0.10 × 2, 0.03 × 3; Fe, majority 1.00 × 3, 0.99 × 2 and minority 0.99, 0.15, 0.09, 0.03 × 2.", "The electrons with a U may settle in several states, and this is the lowest that a search found in this cell. The orbitals with a U have less symmetry than the starting structure, and the atoms were free to follow.", "The band gap is indirect, from the zone-boundary point k = (0, 0, 0.5) to the zone-boundary point k = (1, 0, −0.5). Both edges of the gap belong to the majority spin. The least direct gap within one spin lies at the zone-boundary point k = (1, 0, −0.5). Here k is in the reciprocal axes of the conventional cell."]}, "run_times": {"relaxation_and_ground_state": ["The learned potential PET-OMat, first guess at the structure, which DFT may not use (10 atoms): 9 s on 4 vCPUs (AMD EPYC).", "Our DFT code, r²SCAN+U+rVV10 single point (10 atoms, 50 k-points, spin-polarised): 18 s on 4 vCPUs (AMD EPYC).", "Our DFT code, r²SCAN+U+rVV10 search for the lowest filling of the orbitals, 3 runs (10 atoms, spin-polarised, light settings): from 70 s (12 k-points) to 3.5 min (16 k-points) on 4 vCPUs (AMD EPYC), summing to 6.9 min.", "Our DFT code, r²SCAN+U+rVV10 single point, 3 runs (10 atoms, spin-polarised): from 9 s (3×3×3 k-mesh, light settings) to 17 s (50 k-points) on 4 vCPUs (AMD EPYC), summing to 42 s.", "Our DFT code, r²SCAN+U+rVV10 single point, 16 runs (spin-polarised): from 12 s (10 atoms, 48 k-points) to 65 s (20 atoms, 32 k-points, light settings) on 16 vCPUs, summing to 7.9 min.", "Our DFT code, r²SCAN+U+rVV10 relaxation, 7 runs (10 atoms, spin-polarised): from 21 s (48 k-points, 2 steps) to 2.1 min (210 k-points, 2 steps) on 16 vCPUs, summing to 8.2 min.", "Our DFT code, r²SCAN+U+rVV10 single point with band energies, 3 runs (10 atoms, spin-polarised): from 7 s (3×3×3 k-mesh, bands at 16 k-points) to 40 s (210 k-points, bands at 29 k-points) on 16 vCPUs, summing to 62 s.", "Our DFT code, r²SCAN+U+rVV10+SOC single point with band energies (10 atoms, 3×3×3 k-mesh, bands at 16 k-points): 38 s on 16 vCPUs (Intel Xeon).", "Together these used 5.3 vCPU-hours."]}}